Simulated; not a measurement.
{"formula": "BAs", "space_group": "F-43m", "property": "the gap in a hybrid that is tuned to an exact condition in this crystal", "method": {"name": "an optimally tuned hybrid, starting from the crystal as relaxed in r²SCAN", "program": "Our DFT code; Quantum ESPRESSO 7.5 and the patched development version 8.0dev_s227 for the tuning; Wannier90 4.0.3", "run_in": "an optimally tuned hybrid with spin–orbit coupling", "in_general": "It is a PBE-based variant of Wing et al.'s hybrid (arXiv:2012.03278). Exact exchange has a share 1/ε∞ at long range. At short range it is tuned until removing an electron from a valence Wannier function costs its level's depth. Elements beyond Ni bring spin–orbit coupling. On 16 simple solids' measured cells, ours missed measured gaps by 0.13 eV on average, 0.4 at worst, allowing for omitted zero-point motion. Quantum ESPRESSO gives the energies, Wannier90 the function, pydefect the images' term and our DFT code the bands. Our own scripts find the share and the function's level and spread, and take spin–orbit coupling and off-mesh edges from a simpler hybrid.", "caveats": ["With r²SCAN's permittivity in place of a hybrid's, this version's gaps lay 0.1 eV under the published method's on average in 16 solids, and 0.3 eV under at most."]}, "notes": ["The crystal as relaxed in r²SCAN was calculated, with no atom moved, in a hybrid based on PBE whose share of exact exchange changes smoothly with the distance between electrons, from one value to another, and is half-way at 1.3 Å. That distance, set by a range parameter of 0.2 per bohr, is held fixed. Quantum ESPRESSO and Wannier90 tuned the share, and our DFT code gave the bands."], "values": {"band_gap_by_the_optimally_tuned_hybrid_in_eV": 1.87, "excess_of_the_least_direct_gap_over_the_band_gap_by_the_optimally_tuned_hybrid_in_eV": 2.11, "tuned_share_of_exact_exchange_at_short_range_in_%": 24, "spread_of_the_Wannier_function_that_it's_tuned_on_in_Å²": 3.1}, "structure": {"cell": {"a": 4.784}, "sites": [["B", "4a", 0, 0, 0], ["As", "4c", 0.25, 0.25, 0.25]], "relaxed_in": "r²SCAN", "starting_structure": "a measured one from the Crystallography Open Database"}, "notes_on_the_results": {"notes": ["At long range the share is 10.7%, the inverse of the electronic permittivity, which by perturbation theory in r²SCAN is 9.32.", "The share at short range was tuned on a Wannier function of the topmost isolated valence bands (3 per formula unit), the one whose mean level was highest in a first trial. Its centre is 0.53 Å from As, and its spread is 3.10 Å².", "In exact theory, taking an electron out of the highest filled level costs just that level's depth. A solid's bands are too spread out to show whether a hybrid obeys this, so it is asked of the function. In a cell of 32 atoms, with 0.29 eV added for the hole's periodic images, taking the electron out cost within 0.01 eV of the depth at a share of 24%, and 0.07 eV less than the depth at a share of 28%. A straight line through those gives the tuned share, 24.0%. An error of a tenth in the images' term would move that by 1.6 points.", "Band gap in the tuned hybrid, with spin–orbit coupling: 1.87 eV, indirect, from Γ to a point near k = (0.79, 0, 0). The least direct gap is 3.98 eV, at Γ. Without the coupling the band gap is 1.95 eV. Here k is in the reciprocal axes of the conventional cell."]}, "run_times": {"this_calculation": ["Our DFT code, r²SCAN DFPT permittivity and Born charges with their ground state (2 atoms, 7×7×7 k-mesh, 8×8×8 k-mesh for the field's response in a reduced basis): 21 s on 4 vCPUs (Intel Xeon).", "pydefect, image-charge correction: 2 s on 4 vCPUs (AMD EPYC).", "Our DFT code, PBE-based global hybrid single point with band energies (2 atoms, 8×8×8 k-mesh, bands at 2 k-points): 6 s on 16 vCPUs (Intel Xeon).", "Our DFT code, range-separated hybrid single point (2 atoms, 8×8×8 k-mesh): 4 s on 16 vCPUs (Intel Xeon).", "Our DFT code, r²SCAN+SOC single point with band energies (2 atoms, 6×6×6 k-mesh, with a search for the band edges over many further k-points): 6 s on 4 vCPUs (Intel Xeon).", "Our DFT code, PBE-based global hybrid+SOC single point with band energies (2 atoms, 8×8×8 k-mesh, bands at 2 k-points): 21 s on 16 vCPUs (Intel Xeon)."]}}